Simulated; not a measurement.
{"formula": "Sc5FeZn4", "space_group": "P4/mmm", "property": "magnetocrystalline anisotropy and orbital moments", "method": {"name": "r²SCAN with spin–orbit coupling, in the projected form, by second variation, summed by tetrahedra", "program": "dft", "known_error": "On 20 ferromagnetic metals in our tests, given their measured structures and orders, it had the measured easy direction for 16 and the anisotropy constant within a factor of two for 10, but another order can reverse its sign. r²SCAN has no unique form for spins that can tilt. On 60 random magnets with small cells, in the DFT code but with smearing, older PAW data and coarser k-meshes, the spin–orbit part in its multicollinear form, which we trust less, differed from the projected form's by a median of 21%, and had the other sign for 6. In the projected form, second variation came within 10% of self-consistent runs for 56 of the 58 of those that had both."}, "notes": ["The anisotropy is for 0 K, and includes the dipolar energy. We haven't tested the orbital moments against measurements.", "An element's sites are numbered as they come in the structure.", "The remaining notes are on the crystal's structure and ground state.", "r²SCAN puts the magnetic metals Cr, Fe and Co too low in energy beside many of their compounds, so one that has been made can seem unstable, most of all where that element is among its competing phases.", "r²SCAN can give a metal moments that are too large, or that the real one lacks, and can choose the wrong order."], "values": {"anisotropy_constant_MJ_per_m3": -0.076, "anisotropy_energy_meV_per_magnetic_atom": -0.086, "easy_plane_at_right_angles_to": "c", "direction_is_clear_of_the_k_point_error": true, "orbital_moments_μB": {"spins along c": {"Sc3": -0.002, "Fe": 0.055}, "spins along a": {"Sc3": -0.003, "Fe": 0.062}}}, "structure": {"cell": {"a": 3.3, "c": 16.634}, "sites": [["Sc", "1a", 0, 0, 0], ["Sc", "2g", 0, 0, 0.202], ["Sc", "2g", 0, 0, 0.4075], ["Fe", "1d", 0.5, 0.5, 0.5], ["Zn", "2h", 0.5, 0.5, 0.1007], ["Zn", "2h", 0.5, 0.5, 0.3041]], "relaxed_in": "r²SCAN", "starting_structure": "a calculated one from the Alexandria database"}, "ground_state": {"method": "r²SCAN", "program": "dft", "energy_above_hull_meV_per_atom": 41, "magnetic_order": "antiferromagnetic"}, "notes_on_the_results": {"notes": ["In the calculated order, spins are parallel out to 16.50 Å, and opposed in all of the Fe–Fe pairs at 16.63 Å and in none at 16.83 Å. The real crystal's pattern can be another.", "Spin–orbit coupling is added to the collinear state by second variation. In r²SCAN the spin moments within atomic spheres are Sc3 ±0.34, Fe ±2.42, Zn2 ±0.03 μB. The magnetic atoms are taken to be those of Fe.", "The spins lie in the plane at right angles to c. Along c they cost 0.086 meV per magnetic atom more, so K = −0.076 MJ/m³, to within about 0.007 from the k-points and how they are summed.", "In meV per magnetic atom, the energy along a less that along c is made of −0.052 from spin–orbit coupling in second variation with smearing, −0.011 from removing the smearing and −0.023 from the dipolar fields between the atoms (without a sample's shape). Half the change in each element's spin–orbit energy is Sc +0.014, Fe −0.074, Zn +0.008. That splits what two elements cause together equally between them, and would add up to the first part if second order were exact.", "Orbital moments are means over a site's atoms, projected on orthogonalised (Löwdin) atomic orbitals, in second variation, and positive where parallel to the atom's spin.", "The dipolar part is summed over the spin density of the run without spin–orbit coupling. It leaves out each atom's field on itself, taking an atom to be all the points that lie nearest to it. With touching spheres as the atoms, it would be −0.021 meV per magnetic atom, in place of −0.023.", "In its projected form, r²SCAN sees the spin density only along the direction that is being tested, so a tilt of the spins away from that direction has no exchange field.", "The finest k-mesh has 1,296 points. The directions' energies are summed on it by tetrahedra, which have no smearing but converge more slowly with the k-mesh. The density, the spin and orbital moments and the elements' shares have a Gaussian smearing of 0.1 eV. The PAW data and the cutoff, of 561 eV, are the defaults of the DFT code."]}, "run_times": {"this_property": ["r²SCAN single point (20 atoms, 162 k-points, spin-polarised): 42 s on 8 vCPUs (Intel Xeon).", "NumPy and SciPy, dipolar sum over the spin density: 12 s on 8 vCPUs (Intel Xeon).", "r²SCAN single point with force-theorem magnetic anisotropy, continued from the converged state, 2 runs (20 atoms, 162 k-points, spin-polarised): 2.1 min and 5.4 min (1,296-point k-mesh for the non-self-consistent bands) on 8 vCPUs (Intel Xeon).", "Together these used 67 vCPU-minutes."]}}